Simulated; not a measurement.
{"formula": "MgMn4O8", "space_group": "Pc", "property": "infrared spectrum", "method": {"name": "r²SCAN+U (U = 1.7 eV on Mn), from the harmonic vibrations at Γ and the Born charges, with those charges from Berry phases, and with the electronic permittivity in HSE06", "program": "dft", "known_error": "In our tests of r²SCAN on 200 measured infrared and Raman lines of 41 crystals, half of the frequencies were within 1.6% and nine in ten within 7%, soft ones worst, but no intensity was compared with a measurement; none of those tests was on a magnet."}, "notes": ["In our tests HSE06's electronic permittivity was 5% below the measured one in MnO, and 7 to 25% below PBEsol+U's in four oxides.", "By symmetry, the optical modes are 37A′ + 38A″, seen in both Raman and infrared spectra.", "Only a few kinds of bond are examined in naming a mode's motion, so it may also stretch others.", "The magnetic order has less symmetry than the atoms, and the modes are averaged over its domains, so any splitting that it causes is left out.", "The lines are at their harmonic, transverse frequencies. Stability away from Γ wasn't calculated. Intensities are areas, averaged over directions and for a mole of the formula as it's written. A relative one has the largest as 100. Brackets give the direction of the field that is absorbed. Only the main shares of the kinetic energy are given.", "The remaining notes are on the crystal's structure and ground state.", "In our tests on oxides, the gap in r²SCAN with a U missed measured ones by 0.5 eV on average, and was about as often too wide as too narrow.", "r²SCAN+U can choose the wrong magnetic order, or give one to a crystal that really has none."], "caution": "Some of these results are doubtful; see the notes after them.", "values": {"infrared_active_lines": 75, "strongest_line_cm-1": 479, "its_intensity_km_per_mol": 1391, "total_intensity_km_per_mol": 10334, "highest_polar_longitudinal_frequency_cm-1": 725, "lines": [{"frequency_cm-1": 124, "symmetry": "A″ (∥ b)", "relative_intensity": 0, "raman_active": true, "kinetic_energy": "Mn 70%, O 28%"}, {"frequency_cm-1": 127, "symmetry": "A′ (⊥ b)", "relative_intensity": 0, "raman_active": true, "kinetic_energy": "Mn 67%, O 32%"}, {"frequency_cm-1": 144, "symmetry": "A″ (∥ b)", "relative_intensity": 0, "raman_active": true, "kinetic_energy": "Mn 84%, O 16%"}, {"frequency_cm-1": 159, "symmetry": "A′ (⊥ b)", "relative_intensity": 0, "raman_active": true, "kinetic_energy": "Mn 66%, O 21%"}, {"frequency_cm-1": 162, "symmetry": "A″ (∥ b)", "relative_intensity": 0, "raman_active": true, "kinetic_energy": "Mn 55%, O 28%, Mg 17%"}, {"frequency_cm-1": 169, "symmetry": "A′ (⊥ b)", "relative_intensity": 0, "raman_active": true, "kinetic_energy": "Mn 75%, O 22%"}, {"frequency_cm-1": 176, "symmetry": "A″ (∥ b)", "relative_intensity": 0, "raman_active": true, "kinetic_energy": "Mn 74%, O 24%"}, {"frequency_cm-1": 195, "symmetry": "A′ (⊥ b)", "relative_intensity": 0, "raman_active": true, "kinetic_energy": "Mn 72%, O 27%"}, {"frequency_cm-1": 206, "symmetry": "A′ (⊥ b)", "relative_intensity": 0, "raman_active": true, "kinetic_energy": "Mn 73%, O 27%"}, {"frequency_cm-1": 209, "symmetry": "A″ (∥ b)", "relative_intensity": 0, "raman_active": true, "kinetic_energy": "Mn 68%, O 27%"}, {"frequency_cm-1": 234, "symmetry": "A′ (⊥ b)", "relative_intensity": 1, "raman_active": true, "kinetic_energy": "Mn 49%, Mg 30%, O 21%"}, {"frequency_cm-1": 234, "symmetry": "A″ (∥ b)", "relative_intensity": 1, "raman_active": true, "kinetic_energy": "Mn 66%, O 27%"}, {"frequency_cm-1": 243, "symmetry": "A″ (∥ b)", "relative_intensity": 0, "raman_active": true, "kinetic_energy": "Mn 58%, O 30%"}, {"frequency_cm-1": 251, "symmetry": "A″ (∥ b)", "relative_intensity": 2, "raman_active": true, "kinetic_energy": "Mn 56%, O 44%"}, {"frequency_cm-1": 252, "symmetry": "A′ (⊥ b)", "relative_intensity": 1, "raman_active": true, "kinetic_energy": "O 40%, Mn 32%, Mg 27%"}, {"frequency_cm-1": 256, "symmetry": "A″ (∥ b)", "relative_intensity": 0, "raman_active": true, "kinetic_energy": "Mn 43%, O 33%, Mg 25%"}, {"frequency_cm-1": 261, "symmetry": "A′ (⊥ b)", "relative_intensity": 0, "raman_active": true, "kinetic_energy": "Mn 54%, O 30%, Mg 16%"}, {"frequency_cm-1": 281, "symmetry": "A′ (⊥ b)", "relative_intensity": 0, "raman_active": true, "kinetic_energy": "Mn 76%, O 16%"}, {"frequency_cm-1": 285, "symmetry": "A″ (∥ b)", "relative_intensity": 0, "raman_active": true, "kinetic_energy": "O 54%, Mn 32%"}, {"frequency_cm-1": 297, "symmetry": "A″ (∥ b)", "relative_intensity": 3, "raman_active": true, "kinetic_energy": "O 51%, Mn 29%, Mg 20%"}, {"frequency_cm-1": 297, "symmetry": "A′ (⊥ b)", "relative_intensity": 1, "raman_active": true, "kinetic_energy": "Mn 52%, O 30%, Mg 19%"}, {"frequency_cm-1": 303, "symmetry": "A″ (∥ b)", "relative_intensity": 0, "raman_active": true, "kinetic_energy": "Mg 64%, O 20%, Mn 16%"}, {"frequency_cm-1": 307, "symmetry": "A′ (⊥ b)", "relative_intensity": 2, "raman_active": true, "kinetic_energy": "O 70%, Mn 21%"}, {"frequency_cm-1": 327, "symmetry": "A″ (∥ b)", "relative_intensity": 6, "raman_active": true, "kinetic_energy": "O 48%, Mn 43%"}, {"frequency_cm-1": 332, "symmetry": "A′ (⊥ b)", "relative_intensity": 14, "raman_active": true, "kinetic_energy": "Mg 37%, Mn 33%, O 30%"}, {"frequency_cm-1": 340, "symmetry": "A′ (⊥ b)", "relative_intensity": 19, "raman_active": true, "kinetic_energy": "O 50%, Mn 27%, Mg 23%"}, {"frequency_cm-1": 347, "symmetry": "A″ (∥ b)", "relative_intensity": 7, "raman_active": true, "kinetic_energy": "Mn 42%, O 34%, Mg 24%"}, {"frequency_cm-1": 353, "symmetry": "A′ (⊥ b)", "relative_intensity": 1, "raman_active": true, "kinetic_energy": "O 48%, Mn 28%, Mg 23%"}, {"frequency_cm-1": 358, "symmetry": "A″ (∥ b)", "relative_intensity": 9, "raman_active": true, "kinetic_energy": "O 49%, Mg 27%, Mn 25%"}, {"frequency_cm-1": 371, "symmetry": "A″ (∥ b)", "relative_intensity": 1, "raman_active": true, "kinetic_energy": "Mn 52%, O 40%"}, {"frequency_cm-1": 380, "symmetry": "A′ (⊥ b)", "relative_intensity": 15, "raman_active": true, "kinetic_energy": "O 85%", "motion": "stretches Mn–O"}, {"frequency_cm-1": 382, "symmetry": "A″ (∥ b)", "relative_intensity": 0, "raman_active": true, "kinetic_energy": "O 65%, Mn 31%"}, {"frequency_cm-1": 390, "symmetry": "A′ (⊥ b)", "relative_intensity": 6, "raman_active": true, "kinetic_energy": "O 71%, Mn 24%"}, {"frequency_cm-1": 406, "symmetry": "A″ (∥ b)", "relative_intensity": 0, "raman_active": true, "kinetic_energy": "O 87%", "motion": "stretches Mn–O"}, {"frequency_cm-1": 414, "symmetry": "A′ (⊥ b)", "relative_intensity": 63, "raman_active": true, "kinetic_energy": "O 80%, Mn 15%", "motion": "stretches Mn–O"}, {"frequency_cm-1": 415, "symmetry": "A″ (∥ b)", "relative_intensity": 27, "raman_active": true, "kinetic_energy": "O 71%, Mn 29%"}, {"frequency_cm-1": 419, "symmetry": "A′ (⊥ b)", "relative_intensity": 42, "raman_active": true, "kinetic_energy": "O 77%, Mn 16%", "motion": "stretches Mn–O"}, {"frequency_cm-1": 436, "symmetry": "A′ (⊥ b)", "relative_intensity": 92, "raman_active": true, "kinetic_energy": "O 77%", "motion": "stretches Mn–O"}, {"frequency_cm-1": 444, "symmetry": "A″ (∥ b)", "relative_intensity": 5, "raman_active": true, "kinetic_energy": "O 85%", "motion": "stretches Mn–O"}, {"frequency_cm-1": 450, "symmetry": "A″ (∥ b)", "relative_intensity": 40, "raman_active": true, "kinetic_energy": "O 86%", "motion": "stretches Mn–O"}, {"frequency_cm-1": 453, "symmetry": "A″ (∥ b)", "relative_intensity": 51, "raman_active": true, "kinetic_energy": "O 82%", "motion": "stretches Mn–O"}, {"frequency_cm-1": 455, "symmetry": "A′ (⊥ b)", "relative_intensity": 37, "raman_active": true, "kinetic_energy": "O 88%", "motion": "stretches Mn–O"}, {"frequency_cm-1": 465, "symmetry": "A′ (⊥ b)", "relative_intensity": 11, "raman_active": true, "kinetic_energy": "O 77%, Mn 23%", "motion": "stretches Mn–O"}, {"frequency_cm-1": 469, "symmetry": "A″ (∥ b)", "relative_intensity": 22, "raman_active": true, "kinetic_energy": "O 83%, Mn 17%", "motion": "stretches Mn–O"}, {"frequency_cm-1": 475, "symmetry": "A′ (⊥ b)", "relative_intensity": 6, "raman_active": true, "kinetic_energy": "Mn 56%, O 43%"}, {"frequency_cm-1": 479, "symmetry": "A′ (⊥ b)", "relative_intensity": 100, "raman_active": true, "kinetic_energy": "O 81%, Mn 17%", "motion": "stretches Mn–O"}, {"frequency_cm-1": 485, "symmetry": "A′ (⊥ b)", "relative_intensity": 22, "raman_active": true, "kinetic_energy": "O 79%, Mn 18%", "motion": "stretches Mn–O"}, {"frequency_cm-1": 487, "symmetry": "A″ (∥ b)", "relative_intensity": 17, "raman_active": true, "kinetic_energy": "O 85%", "motion": "stretches Mn–O"}, {"frequency_cm-1": 493, "symmetry": "A′ (⊥ b)", "relative_intensity": 0, "raman_active": true, "kinetic_energy": "O 89%", "motion": "stretches Mn–O"}, {"frequency_cm-1": 493, "symmetry": "A″ (∥ b)", "relative_intensity": 4, "raman_active": true, "kinetic_energy": "O 83%, Mn 15%", "motion": "stretches Mn–O"}, {"frequency_cm-1": 514, "symmetry": "A′ (⊥ b)", "relative_intensity": 3, "raman_active": true, "kinetic_energy": "O 80%", "motion": "stretches Mn–O"}, {"frequency_cm-1": 515, "symmetry": "A″ (∥ b)", "relative_intensity": 0, "raman_active": true, "kinetic_energy": "O 92%", "motion": "stretches Mn–O"}, {"frequency_cm-1": 520, "symmetry": "A′ (⊥ b)", "relative_intensity": 2, "raman_active": true, "kinetic_energy": "O 85%", "motion": "stretches Mn–O"}, {"frequency_cm-1": 521, "symmetry": "A″ (∥ b)", "relative_intensity": 6, "raman_active": true, "kinetic_energy": "O 81%", "motion": "stretches Mn–O"}, {"frequency_cm-1": 532, "symmetry": "A′ (⊥ b)", "relative_intensity": 6, "raman_active": true, "kinetic_energy": "O 85%"}, {"frequency_cm-1": 552, "symmetry": "A″ (∥ b)", "relative_intensity": 0, "raman_active": true, "kinetic_energy": "O 80%, Mn 19%", "motion": "stretches Mn–O"}, {"frequency_cm-1": 556, "symmetry": "A′ (⊥ b)", "relative_intensity": 0, "raman_active": true, "kinetic_energy": "O 88%", "motion": "stretches Mn–O"}, {"frequency_cm-1": 567, "symmetry": "A″ (∥ b)", "relative_intensity": 0, "raman_active": true, "kinetic_energy": "O 91%"}, {"frequency_cm-1": 572, "symmetry": "A′ (⊥ b)", "relative_intensity": 2, "raman_active": true, "kinetic_energy": "O 83%", "motion": "stretches Mn–O"}, {"frequency_cm-1": 577, "symmetry": "A″ (∥ b)", "relative_intensity": 0, "raman_active": true, "kinetic_energy": "O 83%, Mn 16%", "motion": "stretches Mn–O"}, {"frequency_cm-1": 583, "symmetry": "A″ (∥ b)", "relative_intensity": 0, "raman_active": true, "kinetic_energy": "O 81%, Mn 16%", "motion": "stretches Mn–O"}, {"frequency_cm-1": 583, "symmetry": "A′ (⊥ b)", "relative_intensity": 2, "raman_active": true, "kinetic_energy": "O 85%"}, {"frequency_cm-1": 593, "symmetry": "A″ (∥ b)", "relative_intensity": 0, "raman_active": true, "kinetic_energy": "O 85%", "motion": "stretches Mn–O"}, {"frequency_cm-1": 593, "symmetry": "A′ (⊥ b)", "relative_intensity": 0, "raman_active": true, "kinetic_energy": "O 88%", "motion": "stretches Mn–O"}, {"frequency_cm-1": 604, "symmetry": "A′ (⊥ b)", "relative_intensity": 4, "raman_active": true, "kinetic_energy": "O 89%", "motion": "stretches Mn–O"}, {"frequency_cm-1": 605, "symmetry": "A″ (∥ b)", "relative_intensity": 8, "raman_active": true, "kinetic_energy": "O 81%, Mn 17%", "motion": "stretches Mn–O"}, {"frequency_cm-1": 608, "symmetry": "A″ (∥ b)", "relative_intensity": 2, "raman_active": true, "kinetic_energy": "O 85%", "motion": "stretches Mn–O"}, {"frequency_cm-1": 618, "symmetry": "A″ (∥ b)", "relative_intensity": 7, "raman_active": true, "kinetic_energy": "O 89%", "motion": "stretches Mn–O"}, {"frequency_cm-1": 618, "symmetry": "A′ (⊥ b)", "relative_intensity": 23, "raman_active": true, "kinetic_energy": "O 74%, Mn 23%", "motion": "stretches Mn–O"}, {"frequency_cm-1": 625, "symmetry": "A′ (⊥ b)", "relative_intensity": 36, "raman_active": true, "kinetic_energy": "O 80%, Mn 18%", "motion": "stretches Mn–O"}, {"frequency_cm-1": 629, "symmetry": "A″ (∥ b)", "relative_intensity": 0, "raman_active": true, "kinetic_energy": "O 84%", "motion": "stretches Mn–O"}, {"frequency_cm-1": 632, "symmetry": "A′ (⊥ b)", "relative_intensity": 3, "raman_active": true, "kinetic_energy": "O 85%", "motion": "stretches Mn–O"}, {"frequency_cm-1": 636, "symmetry": "A″ (∥ b)", "relative_intensity": 2, "raman_active": true, "kinetic_energy": "O 78%, Mn 20%", "motion": "stretches Mn–O"}, {"frequency_cm-1": 661, "symmetry": "A′ (⊥ b)", "relative_intensity": 0, "raman_active": true, "kinetic_energy": "O 98%"}, {"frequency_cm-1": 672, "symmetry": "A″ (∥ b)", "relative_intensity": 0, "raman_active": true, "kinetic_energy": "O 78%, Mn 16%", "motion": "stretches Mn–O"}]}, "structure": {"cell": {"a": 5.952, "b": 5.969, "c": 9.996, "beta": 126.25}, "sites": [["Mg", "2a", 0, 0.2465, 0], ["Mn", "2a", 0.1433, 0.244, 0.3782], ["Mn", "2a", 0.6355, 0.0067, 0.1176], ["Mn", "2a", 0.6363, 0.2344, 0.3779], ["Mn", "2a", 0.6335, 0.4865, 0.6274], ["O", "2a", 0.4109, 0.4445, 0.39], ["O", "2a", 0.4128, 0.2291, 0.1361], ["O", "2a", 0.4198, 0.23, 0.6122], ["O", "2a", 0.4334, 0.0071, 0.3902], ["O", "2a", 0.8483, 0.4769, 0.3656], ["O", "2a", 0.8538, 0.2083, 0.6079], ["O", "2a", 0.8646, 0.2581, 0.1386], ["O", "2a", 0.8724, 0.0269, 0.3602]], "relaxed_in": "r²SCAN+U (U = 1.7 eV on Mn)", "starting_structure": "a calculated one from the Alexandria database"}, "ground_state": {"method": "r²SCAN+U", "program": "dft", "energy_above_hull_meV_per_atom": 61, "magnetic_order": "ferrimagnetic", "kind_of_order_is_decided_in_this_method": false}, "notes_on_the_results": {"notes": ["The second strongest line, at 436 cm⁻¹, is 92% as strong as the strongest, so a small error could make them change places.", "The Born charges, as means over directions and each element's atoms, are 2.20 for Mg, 3.41 for Mn and −1.98 for O. A line's dipole needn't follow from the mean Born charges, since their principal values run from 1.60 to 6.18 for Mn and from −3.28 to −0.75 for O.", "The remaining notes are on the crystal's structure and ground state.", "Another structure of this formula, one from the Materials Project in space group R-3m, lies 10 meV per atom below the crystal.", "The magnetic order is undecided, since the lowest states are too close to rank with confidence.", "The gap depends on the order: in r²SCAN+U and on the same k-points, another state, with opposed spins and no net moment, has a gap that is 0.39 eV wider.", "In its magnetic order, a distortion shifts atoms by up to 0.01 Å, which is averaged out in the structure that is given."]}, "run_times": {"this_property": ["r²SCAN+U finite-difference Γ-point phonons with their ground state (26 atoms, 90 k-points, spin-polarised): 89 min on 16 vCPUs (Intel Xeon).", "r²SCAN+U single point with Berry-phase polarisation, 157 runs (26 atoms, 245 k-points, spin-polarised): 53 s to 6.6 min each on 16 vCPUs, summing to 4.3 h.", "HSE06 single point (26 atoms, 36 k-points, spin-polarised): 12 min on 16 vCPUs (Intel Xeon).", "HSE06 DFPT permittivity and Born charges with their ground state (26 atoms, 36 k-points, further k-points of its own for the field's response, spin-polarised): 11 min on 32 vCPUs (AMD EPYC).", "Together these used 102 vCPU-hours."]}}